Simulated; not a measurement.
{"formula": "ScSbO4", "space_group": "P2_1/c", "property": "band gap under pressure", "method": {"name": "r²SCAN, from cells of slightly less and more volume with the shape and atoms relaxed, at 0 K", "program": "dft", "known_error": "In our tests of r²SCAN on nine mostly stiff crystals without moments, the gap's dE/d ln V was on average 1.0 eV from the measured one and its dE/dP 7 meV per GPa, though a soft crystal's error per GPa can be many times that."}, "notes": ["The slopes leave out spin–orbit coupling, which can change them.", "The remaining notes are on the crystal's structure and ground state.", "The gap in r²SCAN is typically 20 to 30% too narrow, by our tests."], "values": {"gap_slope_with_pressure_meV_per_GPa": 43.5, "gap_slope_with_log_volume_eV": -8.38, "least_direct_gap_slope_with_log_volume_eV": -8.38, "hydrostatic_bulk_modulus_GPa": 193}, "structure": {"cell": {"a": 5.707, "b": 4.729, "c": 5.656, "beta": 111.65}, "sites": [["Sc", "2a", 0, 0, 0], ["Sb", "2d", 0.5, 0, 0.5], ["O", "4e", 0.1703, 0.18, 0.3637], ["O", "4e", 0.3566, 0.7119, 0.6685]], "relaxed_in": "r²SCAN", "starting_structure": "a calculated one from the Open Quantum Materials Database"}, "ground_state": {"method": "r²SCAN", "program": "dft", "energy_above_hull_meV_per_atom": 0, "band_gap_eV": 3.0, "band_gap_with_spin_orbit_eV": 3.0, "magnetic_order": "none"}, "notes_on_the_results": {"notes": ["With 2% less and more volume (steps of 0.02 in ln V), and the shape and atoms relaxed, the pressure changes by +4.04 and −3.67 GPa, which is a bulk modulus of 193 GPa. Each 1% of volume changes a by 0.34%, b by 0.39% and c by 0.33%, and the angles too.", "The r²SCAN gap changes by +170 meV when squeezed and by −165 meV when stretched, so dE/d ln V is −8.38 eV and dE/dP is 43.5 meV per GPa.", "The gap stays direct, so the least direct gap has nearly the same slope."]}, "run_times": {"this_property": ["r²SCAN relaxation in a fixed cell, 7 runs (12 atoms, 256 k-points): from 8 s (2 steps) to 46 s (4 steps) on 16 vCPUs, summing to 2.6 min.", "r²SCAN single point with band energies, 3 runs (12 atoms, 64 k-points): from 12 s (bands at 75 k-points) to 12 s (bands at 73 k-points) on 4 vCPUs (AMD EPYC), summing to 36 s.", "Together these used 44 vCPU-minutes."]}}